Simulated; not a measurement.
{"formula": "C20H20Cl2N2O4", "space_group": "P-1", "property": "band gap", "method": {"name": "HSE06, without phonons or spin–orbit coupling, but for the values that name the coupling", "program": "dft", "known_error": ""}, "notes": ["Coordinates of k are in the reciprocal axes of the conventional cell."], "structure": {"cell": {"a": 7.494, "b": 8.156, "c": 8.354, "alpha": 66.09, "beta": 80.16, "gamma": 87.01}, "sites": [["C", "2i", 0.0193, 0.2424, 0.0099], ["C", "2i", 0.0764, 0.2613, 0.8228], ["C", "2i", 0.0741, 0.7999, 0.6405], ["C", "2i", 0.1455, 0.2736, 0.1004], ["C", "2i", 0.1563, 0.8089, 0.8995], ["C", "2i", 0.2047, 0.8305, 0.7233], ["C", "2i", 0.3357, 0.3319, 0.0176], ["C", "2i", 0.3788, 0.5411, 0.3701], ["C", "2i", 0.4237, 0.3463, 0.4861], ["C", "2i", 0.4555, 0.6812, 0.396], ["H", "2i", 0.0335, 0.7795, 0.2236], ["H", "2i", 0.0979, 0.8151, 0.5037], ["H", "2i", 0.1132, 0.4007, 0.7339], ["H", "2i", 0.1956, 0.1813, 0.8113], ["H", "2i", 0.194, 0.2682, 0.338], ["H", "2i", 0.2557, 0.8315, 0.9691], ["H", "2i", 0.3381, 0.4634, 0.907], ["H", "2i", 0.3396, 0.8748, 0.6503], ["H", "2i", 0.4021, 0.2398, 0.9619], ["H", "2i", 0.4121, 0.3418, 0.1129], ["O", "2i", 0.2797, 0.561, 0.2597], ["O", "2i", 0.347, 0.2246, 0.4664], ["N", "2i", 0.0942, 0.2503, 0.2703], ["Cl", "2i", 0.4093, 0.9015, 0.2602]], "relaxed_in": "r²SCAN+rVV10", "starting_structure": "a measured one from the Crystallography Open Database"}, "values": {"band_gap_eV": 2.65, "gap_type": "direct", "valence_top_at": "zone-boundary point k = (0.5, −0.5, 0)", "conduction_bottom_at": "zone-boundary point k = (0.5, −0.5, 0)", "least_direct_gap_eV": 2.65, "band_gap_with_spin_orbit_eV": 2.65}, "ground_state": {"method": "r²SCAN+rVV10", "program": "dft", "energy_above_hull_meV_per_atom": 246, "band_gap_eV": 1.87, "magnetic_order": "none"}, "notes_on_the_results": {"notes": ["The valence bands are as high at the zone-boundary point k = (0, 0.5, 0), to within 0.01 eV.", "The conduction bands are as low at the zone-boundary point k = (0, 0.5, 0.5), to within 0.01 eV.", "Spin–orbit coupling doesn't change the gap in r²SCAN on this structure, and so is taken not to change HSE06's."]}, "run_times": {"this_property": ["HSE06 single point with band energies (48 atoms, 3×3×3 k-mesh, bands at 9 k-points): 27 s on 32 vCPUs (Intel Xeon).", "r²SCAN single point, 2 runs (48 atoms): 11 s (3×3×3 k-mesh) and 20 s (96 k-points) on 16 vCPUs.", "r²SCAN single point with band energies, 3 runs (48 atoms, 3×3×3 k-mesh): from 9 s (bands at 15 k-points) to 23 s (bands at 106 k-points) on 16 vCPUs (Intel Xeon), summing to 54 s.", "r²SCAN+SOC single point with band energies (48 atoms, 3×3×3 k-mesh, with a search for the band edges over many further k-points): 37 s on 16 vCPUs (Intel Xeon).", "Together these used 47 vCPU-minutes.", "Of these, the runs added for a study of the band edges with spin–orbit coupling (methods run: r²SCAN, r²SCAN+SOC) used 33 vCPU-minutes.", "A calculation may also rest on runs that weren't added for it."]}}